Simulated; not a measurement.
{"formula": "ScOF", "space_group": "P2_1/c", "property": "lattice thermal conductivity", "of": {"temperature_K": 600}, "method": {"name": "the phonons' Boltzmann equation with three-phonon, four-phonon and isotope scattering, and wave-like tunnelling between branches, on forces from r²SCAN", "program": "The DFT code, phono3py 4.13 and FourPhonon 1.3, with our own scripts for the force constants", "known_error": "In our test of r²SCAN near 300 K on 7 crystals with such strongly damped phonons, it was typically a factor of 1.4 from the measured value, and mostly too low."}, "notes": ["The crystal is taken as perfectly ordered, and any mixing of its elements on one kind of site, as in a solid solution, would usually lower the conductivity, and greatly if their masses differ widely.", "The conductivity is a mean over directions, for the perfect lattice as it is at 0 K, whether or not that survives to this temperature.", "The force constants were fitted to the forces in 118 randomly displaced supercells, with Born charges found by perturbation theory with r²SCAN.", "The strongest bonds set the cubic forces' share, which says little of a loosely held atom.", "The carriers' medians are weighted by the heat that each mode carries, and that of the free path needn't be the product of the other two. These medians follow whichever modes still carry the heat, so more scattering can raise them.", "Branches are counted from the lowest at each wavevector.", "The phonons' mesh has 729 wavevectors, and a listed mode's share of the heat is that of all its equivalent wavevectors together. The modes nearest Γ also stand for the longer waves that the mesh misses, so their shares, and those of the lowest frequencies, depend on the mesh.", "Tunnelling between branches is in the conductivity, and is left out of the shares of the heat and of the medians.", "The grains' walls are taken to scatter every phonon. The values by axis within one grain have the bulk crystal's tunnelling.", "Wavevectors q are in the reciprocal axes of the conventional cell.", "The remaining notes are on the crystal's structure and ground state.", "The gap in r²SCAN is typically 20 to 30% too narrow, by our tests."], "caution": "Some of these results are doubtful; see the notes after them.", "structure": {"cell": {"a": 5.167, "b": 5.146, "c": 5.236, "beta": 99.79}, "sites": [["Sc", "4e", 0.1918, 0.0275, 0.2876], ["O", "4e", 0.0441, 0.7462, 0.5123], ["F", "4e", 0.4424, 0.1724, 0.6598]], "relaxed_in": "r²SCAN", "starting_structure": "a calculated one from the Materials Project"}, "values": {"conductivity_W_per_m_K": 4.3, "conductivity_by_axis_W_per_m_K": {"a": 3.3, "b": 4.4, "c": 5.0}, "principal_conductivities_W_per_m_K": [3.3, 4.4, 5.1], "isotopically_pure_conductivity_W_per_m_K": 4.3, "conductivity_in_100_nm_grains_W_per_m_K": 3.9, "conductivity_by_axis_within_one_100_nm_grain_W_per_m_K": {"a": 3.0, "b": 4.1, "c": 4.6}, "frequency_below_which_heat_is_carried_in_100_nm_grains_cm-1": {"50%": 141, "90%": 469}, "percent_of_heat_by_the_lowest_three_branches_in_100_nm_grains": 48, "lattice_thermal_diffusivity_mm2_per_s": 1.3, "isochoric_heat_capacity_MJ_per_m3_K": 3.39, "heat_carriers": {"median_free_path_nm": 3.6, "median_speed_km_per_s": 3.6, "median_lifetime_ps": 1.1, "percent_of_heat_capacity_that_carries_half_the_heat": 3.1}, "frequency_below_which_heat_is_carried_cm-1": {"50%": 131, "90%": 460}, "percent_of_heat_by_frequency_cm-1": {"0 to 100": 37, "100 to 200": 32, "200 to 300": 10, "300 to 400": 8, "400 to 500": 7, "500 to 600": 5, "over 600": 2}, "percent_of_heat_by_branch": {"1": 16, "2": 21, "3": 15, "4": 9, "5": 3, "6": 3, "7 to 36": 32}, "modes_that_carry_the_most_heat": [{"branch": 3, "at": "q = (1/9, 0, 0)", "equivalent_wavevectors": 2, "frequency_cm-1": 59, "speed_km_per_s": 7.9, "lifetime_ps": 6.2, "percent_of_heat": 1.7}, {"branch": 1, "at": "q = (0, 0, 1/9)", "equivalent_wavevectors": 2, "frequency_cm-1": 26, "speed_km_per_s": 5.0, "lifetime_ps": 15, "percent_of_heat": 1.6}, {"branch": 2, "at": "q = (1/9, 0, −1/9)", "equivalent_wavevectors": 2, "frequency_cm-1": 44, "speed_km_per_s": 5.9, "lifetime_ps": 10, "percent_of_heat": 1.5}, {"branch": 3, "at": "q = (0, 0, 1/9)", "equivalent_wavevectors": 2, "frequency_cm-1": 60, "speed_km_per_s": 7.5, "lifetime_ps": 6.2, "percent_of_heat": 1.5}, {"branch": 3, "at": "q = (0, 1/9, 1/9)", "equivalent_wavevectors": 4, "frequency_cm-1": 82, "speed_km_per_s": 7.6, "lifetime_ps": 3.1, "percent_of_heat": 1.4}, {"branch": 3, "at": "q = (0, 1/9, 0)", "equivalent_wavevectors": 2, "frequency_cm-1": 62, "speed_km_per_s": 7.9, "lifetime_ps": 4.9, "percent_of_heat": 1.4}, {"branch": 2, "at": "q = (1/9, 1/9, 0)", "equivalent_wavevectors": 4, "frequency_cm-1": 49, "speed_km_per_s": 4.6, "lifetime_ps": 8.3, "percent_of_heat": 1.3}, {"branch": 2, "at": "q = (0, 1/9, 1/9)", "equivalent_wavevectors": 4, "frequency_cm-1": 50, "speed_km_per_s": 4.6, "lifetime_ps": 8.1, "percent_of_heat": 1.3}], "heat_capacity_weighted_anharmonic_linewidth_percent_of_frequency": 4.3, "cubic_forces_at_classical_thermal_displacements_percent_of_harmonic": 19, "four_phonon_percent_of_heat_carrying_phonons_scattering": 14, "tunnelling_percent_of_conductivity": 20}, "ground_state": {"method": "r²SCAN", "program": "dft", "energy_above_hull_meV_per_atom": 0, "magnetic_order": "none"}, "notes_on_the_results": {"notes": ["The direction of the lowest principal value lies 4° from a.", "The conductivity would be 13% higher without four-phonon scattering, and unchanged in the relaxation-time approximation.", "Our own correction for the longest sound waves, which phono3py's mesh samples poorly, gives 7% of the conductivity.", "Tunnelling isn't calculated again for the mean values without four-phonon scattering, with one isotope of each element and in grains, but is held at 0.85 W/(m K).", "By the fitted force constants, the lowest optical mode at Γ is 86 cm⁻¹, with 99% of its kinetic energy on F; and the lowest mode of the waves that double the cell, at q = (1/2, 0, 0), is 81 cm⁻¹, moving the atoms mostly along c, with 51% of its kinetic energy on Sc, 27% on F and 22% on O.", "At 600 K its phonons are strongly damped. Heat then also shifts their frequencies, which is left out, and can change the value by a third or more.", "A separate calculation of its harmonic spectrum, by frozen waves, found no imaginary mode at its own wavevectors.", "The remaining notes are on the crystal's structure and ground state.", "Learned potentials relaxed some other structures of this formula and put them higher, and DFT didn't calculate them, so one may still be lower."]}, "run_times": {"this_property": ["Drawing of randomly displaced supercells: 2 s on 4 vCPUs (AMD EPYC).", "r²SCAN single point, 83 runs: from 8 s (36 atoms, 2×2×2 k-mesh) to 98 s (60 atoms, 6 k-points) on 4 vCPUs, summing to 29 min.", "r²SCAN single point, 39 runs: from 6 s (60 atoms, 2×2×2 k-mesh) to 15 s (48 atoms, 12 k-points) on 16 vCPUs, summing to 6.2 min.", "r²SCAN DFPT permittivity and Born charges with their ground state (12 atoms, 72 k-points, further k-points of its own for the field's response): 10 s on 16 vCPUs (Intel Xeon).", "phono3py and FourPhonon, phonon Boltzmann transport with three-phonon scattering and randomly sampled four-phonon processes, after a fit of force constants to given forces (12 atoms, 729 three-phonon q-points): 7.8 min on 16 vCPUs (AMD EPYC).", "Together these used 5.7 vCPU-hours."]}}